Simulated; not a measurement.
{"formula": "OsP2", "space_group": "Pnnm", "property": "an insulator's gap by self-consistent GW, the same whatever the starting functional", "method": {"name": "QSGW, starting from the crystal as relaxed in r²SCAN", "program": "VASP 6.6.1; our DFT code", "as_run": ["QSGW, by VASP on top of our DFT code's G₀W₀, on the structure that r²SCAN relaxed in our DFT code, without spin–orbit coupling or phonons. Starting from HSE06, the levels and orbitals are iterated in both G and the screening."], "by_quantity": ["band gap, least direct gap: QSGW"], "in_general": "Quasiparticle self-consistent GW iterates the levels and orbitals until they reproduce themselves, so it doesn't depend on the starting functional. Its screening lacks the attraction between electrons and holes and is too weak, so its gaps were 0.55 eV wider than measured ones on average over 154 crystals (Großmann and colleagues, 2025). Spin–orbit coupling and phonons, which both narrow gaps, are left out. Our DFT code calculates the first step and VASP the further cycles. Our own scripts extrapolate the first step in plane waves and k-points, add the cycles' change, corrected for their coarse mesh, and interpolate onto denser bands."}, "notes": ["QSGW, by VASP on top of our DFT code's G₀W₀, on the structure that r²SCAN relaxed in our DFT code, without spin–orbit coupling or phonons. Starting from HSE06, the levels and orbitals are iterated in both G and the screening."], "structure": {"cell": {"a": 5.101, "b": 5.909, "c": 2.943}, "sites": [["Os", "2a", 0, 0, 0], ["P", "4g", 0.1633, 0.3729, 0]], "relaxed_in": "r²SCAN", "starting_structure": "a measured one from the Crystallography Open Database"}, "values": {"band_gap_by_QSGW_in_eV": 1.39, "least_direct_gap_by_QSGW_in_eV": 1.74}, "notes_on_the_results": {"notes": ["Band gap by QSGW: 1.39 eV, indirect, from a point near k = (0, 0.37, 0.19) to a point near k = (0, 0, 0.17). The least direct gap is 1.74 eV, at a point near k = (0, 0.23, 0.19). Here k is in the reciprocal axes of the conventional cell.", "Between the two edge states HSE06 gives a gap of 1.41 eV, one step of GW from it gives 1.33 and QSGW gives 1.39.", "Spin–orbit coupling narrows r²SCAN's gap by 0.03 eV, which isn't included."], "on_the_method": {"caveats": ["The numerical error is about ±0.21 eV, its largest part from the wide broadening with which the cycles were run."], "uncertainty_of_the_calculation": {"band gap": "0.21 eV"}}}, "run_times": {"this_calculation": ["Our DFT code, G₀W₀@HSE06 quasiparticle energies with their ground state (6 atoms, 64 k-points, 227 bands, 100 eV screening cutoff): 56 s on 4 vCPUs (Intel Xeon).", "Our DFT code, G₀W₀@HSE06 quasiparticle energies with their ground state (6 atoms, 128 k-points, 227 bands, 100 eV screening cutoff): 28 s on 16 vCPUs (Intel Xeon).", "Our DFT code, G₀W₀@r²SCAN quasiparticle energies with their ground state, 4 runs (6 atoms, 6 k-points): from 7 s (227 bands, 100 eV screening cutoff) to 58 s (1,637 bands, 400 eV screening cutoff) on 4 vCPUs (Intel Xeon), summing to 94 s.", "Our DFT code, r²SCAN single point with band energies, 2 runs (6 atoms, 270 k-points): 7 s (bands at 4 k-points) and 8 s (bands at 36 k-points) on 4 vCPUs (Intel Xeon).", "Our DFT code, r²SCAN+SOC single point with band energies (6 atoms, 168 k-points, with a search for the band edges over many further k-points): 6 s on 16 vCPUs (AMD EPYC)."]}}